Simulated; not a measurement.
{"formula": "Mo2Ni6P3", "space_group": "Pmmn", "property": "orbital make-up of the electronic states", "method": {"name": "r²SCAN, with Löwdin's projections of the states", "program": "our DFT code", "known_error": "In our tests on 61 crystals, our DFT code and VASP agreed within 0.05 eV on a centre and 1 point on a share nine times in ten, but another choice of orbitals often changes a share by 10 to 60% of itself, and typically moves a centre by 0.1 eV, or by 0.3 for an early metal's d and 0.7 for a metal's p."}, "notes": ["Our DFT code projects the states on free atoms' orbitals, made orthogonal by Löwdin's method, and our own script averages over energy, so counts and shares are approximate.", "A shell's centre is the mean energy of the middle 80% of its filled states, over all its element's atoms, and its marks are the means around their 10% and 90% points. Its count includes its share of the bonds, so a formally empty shell has one too.", "Energies are from the Fermi level, and states are counted down to −12 eV, or −17 for Mo 4d and P 3p. A shell may have gaps between its marks, so its centre is a mean and needn't be a level. Weight in a distant band can pull a mark far out, and the centre too.", "Densities of states are of both spins, and are converged to about 5%, except beside narrow peaks and in dips. Those at the Fermi level are averaged over about 0.1 eV, so beside a steep edge they take in its tail.", "The rest of the states lies in shells that aren't named, such as most elements' outer s, or in no orbital, as between the atoms. Most metals' empty p shells aren't projected on, so their neighbours' counts and shares take in part of that weight."], "structure": {"origin_choice": 2, "cell": {"a": 3.489, "b": 12.842, "c": 5.649}, "sites": [["Mo", "4e", 0.25, 0.082, 0.1168], ["Ni", "2a", 0.25, 0.25, 0.7248], ["Ni", "2b", 0.25, 0.75, 0.9404], ["Ni", "4e", 0.25, 0.0397, 0.6367], ["Ni", "4e", 0.25, 0.6515, 0.5501], ["P", "2a", 0.25, 0.25, 0.3251], ["P", "4e", 0.25, 0.6124, 0.178]], "relaxed_in": "r²SCAN", "starting_structure": "a calculated one from the Materials Project"}, "values": {"filled_shells": {"Mo 4d": {"electrons_per_atom": 5.5, "centre_eV": -3.11, "lower_mark_eV": -7.1, "upper_mark_eV": -0.4}, "Ni 3d": {"electrons_per_atom": 8.8, "centre_eV": -2.3, "lower_mark_eV": -4.4, "upper_mark_eV": -0.8}, "P 3p": {"electrons_per_atom": 3.7, "centre_eV": -5.9, "lower_mark_eV": -7.8, "upper_mark_eV": -2.6}}, "states_at_the_fermi_level_per_eV_per_atom": 0.62, "mean_states_per_eV_per_atom_in_ranges_from_the_fermi_level": {"−1.5 to 0 eV": 1.14, "−0.3 to 0 eV": 0.85, "0 to 0.3 eV": 0.44, "0 to 1.5 eV": 0.51}, "shares_at_the_fermi_level_percent": {"Ni 3d": 53, "Mo 4d": 34, "P 3p": 6, "the rest": 7}, "states_at_the_fermi_level_per_eV_per_atom_of_its_element": {"Mo 4d": 1.17, "Ni 3d": 0.6, "P 3p": 0.14}}, "ground_state": {"method": "r²SCAN", "program": "our DFT code", "energy_above_hull_meV_per_atom": 0, "magnetic_order": "none"}, "notes_on_the_results": {"notes": ["Within 1.5 eV of the Fermi level the density of states, per eV and atom and averaged over about 0.1 eV, is highest (1.68) at −1.10 eV. Within 1.5 eV of the Fermi level it is lowest (0.39) at +0.15 eV."]}, "run_times": {"this_property": ["Our DFT code, r²SCAN single point with density of states (22 atoms, 210 k-points, 1,140-point k-mesh for the density of states): 63 s on 16 vCPUs (AMD EPYC)."]}}